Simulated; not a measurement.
{"formula": "Ba2FeNi2N2", "space_group": "Cmce", "property": "Bader charges", "method": {"name": "r²SCAN, with Bader's analysis of the density", "program": "our DFT code", "known_error": "In our tests on over 100 crystals, our DFT code's and VASP's mean charges of an element differed by 0.01 e in the median, and by about 0.3 e at most, in perchlorates, where our DFT code's match a calculation with all the electrons."}, "notes": ["A Bader charge is not an oxidation state: in a salt it's usually smaller, and in an alloy it also counts how the atoms share the space.", "Our own script averages the atoms' charges, and gives any maximum of the density on a bond between two like atoms of a non-metal or metalloid to those atoms.", "Electrons between the atoms, as in an electride, count as an atom's unless the density has a maximum there.", "The remaining notes are on the crystal's structure and ground state.", "r²SCAN can give a metal moments that are too large, or that the real one lacks, and can choose the wrong order."], "caution": "The crystal's structure or ground state is in some doubt; see the notes after the results.", "structure": {"cell": {"a": 7.121, "b": 10.426, "c": 7.506}, "sites": [["Ba", "8f", 0, 0.1663, 0.4126], ["Fe", "4a", 0, 0, 0], ["Ni", "8e", 0.25, 0.4239, 0.25], ["N", "8f", 0, 0.0745, 0.7733]], "relaxed_in": "r²SCAN", "starting_structure": "a calculated one, made by putting other elements into a structure from the Materials Project or the Crystallography Open Database and relaxing it with the learned potential PET-OMat"}, "values": {"mean_charges_e": {"Ba": 1.26, "Fe": 0.39, "Ni": 0.03, "N": -1.48}, "mean_basin_volumes_Å3": {"Ba": 27.9, "Fe": 20.5, "Ni": 18.7, "N": 12.7}}, "ground_state": {"method": "r²SCAN", "program": "our DFT code", "energy_above_hull_meV_per_atom": 64, "magnetic_order": "antiferromagnetic"}, "notes_on_the_results": {"notes": ["The remaining notes are on the crystal's structure and ground state.", "The crystal's relaxation began in space group Aea2 with 14 atoms in the primitive cell, and ended within 0.03 Å of the higher symmetry of space group Cmce.", "Without a U, r²SCAN may turn an insulating nitride with moments into a metal: in our tests HSE06 opened a gap of over 0.3 eV in 12 of 40 such metals."]}, "run_times": {"this_property": ["Our DFT code, r²SCAN single point with Bader charges (28 atoms, 192 k-points, spin-polarised): 1.8 min on 16 vCPUs (AMD EPYC)."]}}